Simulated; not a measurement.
{"formula": "PtGeBi", "space_group": "P2_13", "property": "optical response and colour of a metal", "method": {"name": "r²SCAN", "program": "dft", "known_error": "In our tests on 21 metals, its reflectance near 633 nm missed the measured one by 4 percentage points in the median, but by 19 to 28 in copper, TiN and AuAl₂, and in an earlier test by 38 in VN."}, "notes": ["The spectrum is that of independent particles, without local fields or spin–orbit coupling. The free electrons' damping isn't calculated, but taken as 0.1 eV. The transitions between bands are smeared by 0.1 eV, and their lifetimes, which would smooth peaks and dips, are left out.", "A reflectance is a flat surface's at normal incidence, and the colour is that of its mirror reflection in daylight. They and ε are means over polarisations. The film is free-standing and has that mean ε, and the sunlight is AM1.5G. The sphere is far smaller than the wavelength, and a value for a range is a mean over photon energy. The dip is the lowest clear local minimum from 390 to 750 nm, and its place is only rough.", "The lowest plasmon is taken as the first energy at which ε₁ rises through zero with an ε₂ under 2, or under 5 if that zero is sharp. The strongest peak of energy loss can lie far higher. Over 8 eV ε₁ often grazes zero, so the plasmon can be many eV wide, and another zero could have counted. Its energy hasn't been tested against measurement."], "values": {"unscreened_plasma_energy_of_free_electrons_eV": 2.88, "lowest_plasmon_eV": 15.32, "interband_onset_eV": null, "reflectance_percent": {"450 nm": 65, "550 nm": 60, "633 nm": 60, "650 nm": 60}, "permittivity_at_633_nm": {"ε1": -2.6, "ε2": 28}, "dip_in_reflectance": {"wavelength_nm": 550, "reflectance_percent": 60}, "interband_ε2": {"0.5 eV": 162, "0.75 eV": 75, "1 eV": 42, "1.25 eV": 35, "1.5 eV": 30, "2 eV": 27, "3 eV": 15, "5 eV": 6.8}, "plasmonic_quality_−ε1/ε2_at_633_nm": 0.1, "colour_CIELAB": {"L*": 82, "a*": 2, "b*": -3, "C*": 4}, "sunlight_absorbed_by_an_opaque_piece_percent": 34, "daylight_through_a_10_nm_film_percent": 16, "absorption_of_a_small_sphere_in_water_um2_per_um3": {"400 to 700 nm": 11, "700 to 1350 nm": 4.2}, "mean_interband_ε2_from_800_to_2500_nm": 61}, "structure": {"cell": {"a": 6.401}, "sites": [["Pt", "4a", 0.028, 0.028, 0.028], ["Ge", "4a", 0.6238, 0.6238, 0.6238], ["Bi", "4a", 0.3708, 0.3708, 0.3708]], "relaxed_in": "r²SCAN", "starting_structure": "a calculated one from the Alexandria database"}, "ground_state": {"method": "r²SCAN", "program": "dft", "energy_above_hull_meV_per_atom": 86, "magnetic_order": "none"}, "notes_on_the_results": {"notes": ["The mean ε₁ first rises through zero at 0.13 eV, but with an ε₂ of 450 that is too damped to count as a plasmon. The lowest zero that is sharp, or has little loss, is the plasmon at 15.32 eV.", "The mean ε₂ of the transitions between bands is already over 1 at 0.3 eV, the lowest energy that is looked at, so no onset is given. A clear window, in which it stays under 1 just above the plasmon, is looked for only where the plasmon lies under 5 eV.", "The absorption of a small sphere of it in water has no strong, clear peak between 0.5 and 5 eV, but rises to 79 μm² per μm³ by 5 eV. The sphere's plasmon needs ε₁ near −3.5 and a small ε₂.", "The remaining notes are on the crystal's structure and ground state.", "The crystal lies 86 meV per atom above another structure of this formula, one built by analogy with a form of PtSiTe, in space group Pbca."]}, "run_times": {"this_property": ["r²SCAN single point with independent-particle optics (12 atoms, 250 k-points, 191 bands, k·p interpolation between the k-points): 2.3 min on 4 vCPUs (Intel Xeon)."]}}